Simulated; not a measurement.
{"formula": "K2TaBr6", "space_group": "P2_1/c", "property": "orbital make-up of the electronic states", "method": {"name": "r²SCAN+rVV10, with Löwdin's projections of the states", "program": "our DFT code", "known_error": "In our tests on 61 crystals, our DFT code and VASP agreed within 0.05 eV on a centre and 1 point on a share nine times in ten, but another choice of orbitals often changes a share by 10 to 60% of itself, and typically moves a centre by 0.1 eV, or by 0.3 for an early metal's d and 0.7 for a metal's p."}, "notes": ["Our DFT code projects the states on free atoms' orbitals, made orthogonal by Löwdin's method, and our own script averages over energy, so counts and shares are approximate.", "A shell's centre is the mean energy of the middle 80% of its filled states, over all its element's atoms, and its marks are the means around their 10% and 90% points. Its count includes its share of the bonds, so a formally empty shell has one too.", "Energies are from the valence-band top, and states are counted down to −17 eV. A shell may have gaps between its marks, so its centre is a mean and needn't be a level. Weight in a distant band can pull a mark far out, and the centre too.", "The shares of the highest filled and the lowest empty state are means over any states that are degenerate with them. Those within 0.3 eV can differ, since a flatter band nearby can outweigh that state.", "The rest of the states lies in shells that aren't named, such as most elements' outer s, or in no orbital, as between the atoms. Most metals' empty p shells aren't projected on, so their neighbours' counts and shares take in part of that weight.", "These states are calculated without spin–orbit coupling, which would split Br 4p and Ta 5d.", "The remaining notes are on the crystal's structure and ground state.", "Without a U, the gap in r²SCAN+rVV10 of a compound with moments on an open d shell can be several times too narrow.", "The magnetic orders were compared without spin–orbit coupling, which is strong on Ta, and can change which is lowest.", "r²SCAN+rVV10 can choose the wrong magnetic order, or give one to a crystal that really has none."], "values": {"filled_shells": {"K 3p": {"electrons_per_atom": 6.0, "centre_eV": -14.26, "lower_mark_eV": -14.3, "upper_mark_eV": -14.2}, "Ta 5d": {"electrons_per_atom": 3.5, "centre_eV": null, "lower_mark_eV": null, "upper_mark_eV": -0.1}, "Br 4p": {"electrons_per_atom": 5.4, "centre_eV": -3.77, "lower_mark_eV": -5.2, "upper_mark_eV": -2.6}}, "shares_within_0.3_eV_of_the_valence_band_top_percent": {"Ta 5d": 70, "Br 4p": 26, "the rest": 4}, "shares_within_0.3_eV_of_the_conduction_band_bottom_percent": {"Ta 5d": 74, "Br 4p": 22, "the rest": 4}, "shares_of_the_highest_filled_state_percent": {"Ta 5d": 68, "Br 4p": 29, "the rest": 3}, "shares_of_the_lowest_empty_state_percent": {"Ta 5d": 76, "Br 4p": 19, "the rest": 5}, "other_spins_edge_below_the_valence_band_top_eV": 2.42, "other_spins_edge_above_the_conduction_band_bottom_eV": 0.42, "top_and_bottom_have_opposite_spins": false}, "structure": {"cell": {"a": 7.334, "b": 7.514, "c": 12.554, "beta": 125.78}, "sites": [["K", "4e", 0.2659, 0.0649, 0.749], ["Ta", "2a", 0, 0, 0], ["Br", "4e", 0.1791, -0.0002, 0.2461], ["Br", "4e", 0.2301, 0.7184, 0.0323], ["Br", "4e", 0.3194, 0.1967, 0.0357]], "relaxed_in": "r²SCAN+rVV10", "starting_structure": "a calculated one from the Open Quantum Materials Database"}, "ground_state": {"method": "r²SCAN+rVV10", "program": "our DFT code", "energy_above_hull_meV_per_atom": 2, "magnetic_order": "ferromagnetic"}, "notes_on_the_results": {"notes": ["Part of Ta 5d lies far down, among the s bands, which pull its lower mark down to −10.1 eV, and can pull its centre too, which comes out at −4.17 eV, so neither is given as a value.", "The highest energy at which K 3p holds most of the states is −14.16 eV, and the next band begins 7.70 eV above that."]}, "run_times": {"this_property": ["Our DFT code, r²SCAN+rVV10 single point with density of states (18 atoms, 48 k-points, 384-point k-mesh for the density of states, spin-polarised): 2.1 min on 16 vCPUs (AMD EPYC)."]}}